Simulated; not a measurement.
{"material": "amorphous SiO₂/largely crystalline HfO₂ with an oxide layer of 75% B and 25% Li", "family": "dipole layers between amorphous silica and largely crystalline hafnia", "design": {"dopant": "Li", "codopant": "B", "share": 75}, "added_cations_1e14_per_cm2": {"B": 5.44, "Li": 1.81}, "method": "Learned potentials made this structure. NEP89 quenched the two films, and PET-MAD relaxed them, and then, with every mass set to 25 u, melted the middle of the stack at 5000 K, held it at 3200 K for 4.5 ps, cooled it to 1400 K in 9 ps and then to 100 K, and relaxed it. r²SCAN at 500 eV (PAW, Γ point, dipole correction) then relaxed it for up to 12 steps, towards 0.12 eV/Å. Atoms tagged 0 stayed where the potentials put them, and those tagged 2 moved as one body. The undoped stacks' and crystalline oxides' values were calculated beforehand in the DFT code, with the same PAW files. A threshold shift is the vacuum step of a blank, which is the same stack with a layer of HfO₂, less this stack's.", "check_against_measurements": "This method missed its check: for six elements, differences between mean shifts were 0.32 V off, where 0.25 was allowed and predicting no change gives 0.44. That supports a large change's direction, and not its size. The other quantities are unchecked. No measured shift was compared for B. No measured shift was compared for Li.", "limits": "There is no silicon channel, gate metal or fixed charge, and the layer was put at the interface by hand. The potentials have no explicit long-range electrostatics. PET-MAD's energies favour large dipoles more than r²SCAN's do, so it probably exaggerates differences between layers. The slab's free faces can set its gap. The melt's height is fixed by an assumed volume for each oxide, which the added thickness mostly repeats.", "note": "This is one small glass. Its step scatters from glass to glass by 0.6 to 1.2 V, depending on the layer, so only the mean of many is a prediction. A state's shares are as the DFT code divides it among the atoms, and another division would give other shares.", "zero_of_the_shifts": "The blank only adds HfO₂ to HfO₂, which should shift nothing, yet its vacuum step lies 0.26 ± 0.05 V from that of the stack with no layer, for an unknown cause. So the zero of these shifts is unsure by about that much, and those from the blank were mostly more negative than the measured ones.", "threshold_shift_of_all_cells_V": {"mean": -0.619, "standard_error": 0.096, "cells": 128, "mean_from_the_stack_with_no_layer": -0.355}, "r2SCAN": {"vacuum_step_hafnia_less_silica_eV": 1.4, "slab_gap_eV": 2.213, "highest_filled_state_shares": {"O": 0.95, "Si": 0.0, "Hf": 0.05, "B": 0.0, "Li": 0.0}, "lowest_empty_state_shares": {"O": 0.56, "Si": 0.44, "Hf": 0.0, "B": 0.0, "Li": 0.0}, "threshold_shift_V": -3.008, "largest_force_left_eV_per_angstrom": 0.113, "dopants": {"B": {"effective_coordination_number": 2.74, "oxygen_bond_angstrom": 1.349, "share_of_its_oxygens_on_Si": 0.33, "share_of_its_oxygens_on_Hf": 0.47}, "Li": {"effective_coordination_number": 3.02, "oxygen_bond_angstrom": 1.962, "share_of_its_oxygens_on_Si": 0.17, "share_of_its_oxygens_on_Hf": 0.83}}, "Si_O_Si_bridges": 44, "oxygens_on_one_Si": 7, "O_O_bonds": 0}, "structure_from_the_learned_potentials": {"cell_angstrom": [10.5, 10.5, 28.0], "elements": "O O O Si O Si O Si O O O Si Si O Si O Si O O Si O O O Si Si O O O Si Si O Si O Si O Si O Si O Si O O Si O Si O O O O Si O O O O O O O O O O Si O Si O Si O O O O O Si O Hf Hf O Hf O O O O O O Hf O Hf Hf O Hf O Hf O O O O O Hf Hf Hf O O Hf O Hf O O O O Hf Hf O O O Hf O O O Hf O O Hf O O O Hf O O O O O O Hf O Hf O O O Hf O O Hf O O Hf O O B B O O O Li O O B O B O Li B B O O", "tags": "111010011010001111101001000000111001010101100100101101010011110010001110222112122122121111221112111212121121212122121122212221212111212212121221111111111111111111", "positions_angstrom": [[2.558, 5.89, 9.889], [5.15, 2.535, 10.359], [4.364, 0.166, 9.611], [3.048, 6.274, 8.372], [5.073, 6.496, 14.084], [3.704, 4.766, 5.907], [3.866, 1.414, 7.418], [4.773, 1.028, 10.93], [8.235, 6.55, 11.262], [5.513, 8.206, 5.293], [4.08, 9.058, 13.706], [8.765, 9.824, 6.225], [5.03, 0.634, 8.234], [2.208, 0.648, 5.469], [0.409, 5.042, 13.617], [5.855, 0.103, 11.651], [5.672, 7.306, 8.949], [8.133, 9.584, 11.193], [8.488, 1.427, 9.736], [8.962, 6.721, 6.416], [3.623, 7.095, 11.971], [8.94, 5.704, 7.696], [10.147, 10.12, 5.381], [2.818, 5.778, 11.516], [7.987, 1.631, 8.212], [7.657, 6.452, 5.446], [0.04, 3.918, 8.853], [5.44, 9.821, 7.343], [5.764, 9.775, 5.736], [8.961, 4.293, 8.493], [0.044, 7.345, 10.614], [6.555, 9.169, 11.229], [0.992, 1.635, 8.511], [3.611, 1.467, 5.817], [2.461, 5.691, 5.304], [4.68, 7.702, 13.078], [8.666, 0.412, 7.415], [10.408, 2.397, 12.453], [1.766, 6.825, 7.551], [0.507, 0.164, 8.67], [6.324, 6.992, 7.49], [8.066, 4.374, 9.821], [3.702, 3.089, 10.923], [6.371, 1.542, 8.285], [6.106, 6.777, 5.884], [9.276, 1.221, 12.193], [8.414, 3.063, 7.563], [5.112, 5.533, 5.481], [3.437, 1.597, 11.704], [1.471, 6.856, 5.942], [6.25, 8.614, 9.723], [10.342, 10.201, 10.008], [4.819, 0.511, 5.141], [1.005, 1.83, 13.442], [8.879, 8.308, 6.821], [6.005, 6.032, 9.957], [3.632, 4.993, 7.528], [3.628, 3.132, 5.495], [1.598, 5.314, 12.483], [0.553, 2.476, 10.973], [9.029, 0.37, 10.852], [6.082, 8.081, 12.288], [1.202, 9.896, 5.887], [1.726, 8.403, 5.408], [7.216, 5.344, 10.809], [1.096, 9.805, 7.492], [4.09, 7.516, 8.571], [7.354, 10.024, 5.408], [7.209, 3.069, 14.217], [2.63, 3.227, 9.694], [1.069, 2.924, 9.551], [10.402, 6.494, 5.675], [4.113, 9.462, 22.425], [9.37, 9.457, 22.437], [5.26, 0.709, 22.859], [3.082, 9.47, 18.641], [1.748, 4.148, 19.128], [0.334, 2.457, 21.041], [6.857, 4.51, 12.139], [5.586, 5.961, 21.04], [5.256, 4.212, 22.854], [1.86, 5.995, 17.235], [4.109, 5.959, 22.425], [8.116, 2.457, 20.854], [5.498, 0.701, 17.17], [1.451, 0.709, 21.323], [4.13, 7.782, 18.71], [0.396, 7.443, 17.557], [0.042, 0.965, 15.448], [8.085, 6.128, 18.665], [0.337, 9.459, 21.042], [8.111, 5.961, 20.854], [1.687, 0.744, 19.145], [1.44, 9.352, 17.172], [4.368, 4.447, 18.814], [1.446, 7.708, 21.319], [5.781, 4.187, 17.358], [3.176, 2.499, 18.704], [9.249, 7.963, 18.495], [2.82, 0.714, 22.798], [0.503, 0.869, 17.43], [0.013, 7.704, 22.852], [3.161, 6.102, 18.782], [5.256, 7.71, 22.856], [4.672, 5.116, 15.988], [1.63, 7.701, 19.242], [8.074, 0.71, 22.816], [2.799, 8.999, 15.294], [4.111, 2.459, 22.427], [6.873, 0.776, 19.199], [2.859, 5.956, 20.836], [1.841, 2.435, 17.154], [1.447, 4.207, 21.32], [2.865, 9.47, 20.838], [3.98, 9.908, 16.762], [5.591, 9.462, 21.046], [8.21, 2.294, 18.71], [7.216, 4.146, 19.173], [2.816, 4.21, 22.794], [9.368, 2.455, 22.437], [0.331, 5.956, 21.037], [10.029, 7.588, 15.795], [8.071, 7.71, 22.811], [6.701, 4.21, 21.336], [0.013, 4.206, 22.855], [5.444, 2.729, 13.078], [2.864, 2.457, 20.836], [4.238, 0.66, 18.901], [2.817, 7.711, 22.788], [9.336, 0.442, 18.447], [7.857, 9.429, 18.666], [9.912, 5.541, 17.948], [9.365, 5.955, 22.436], [6.912, 9.805, 17.03], [8.07, 4.208, 22.81], [8.12, 9.467, 20.855], [0.783, 4.231, 17.153], [0.017, 0.706, 22.858], [3.666, 7.271, 15.798], [6.706, 0.71, 21.34], [5.584, 1.236, 15.013], [5.59, 2.459, 21.047], [6.701, 7.71, 21.337], [9.94, 3.876, 12.899], [1.264, 8.141, 14.329], [1.095, 1.052, 14.584], [6.041, 2.195, 14.265], [0.755, 4.49, 15.101], [10.143, 6.463, 13.714], [6.889, 7.709, 19.272], [8.55, 2.522, 15.727], [4.526, 2.525, 17.2], [9.801, 2.773, 17.512], [6.552, 3.572, 13.054], [7.073, 2.465, 17.079], [4.469, 6.287, 15.337], [2.282, 0.44, 14.776], [3.895, 0.834, 13.868], [0.139, 7.442, 14.601], [9.452, 6.956, 10.995], [7.062, 5.71, 17.111], [3.818, 4.474, 11.673]]}, "structure_after_r2SCAN": {"cell_angstrom": [10.5, 10.5, 28.0], "elements": "O O O Si O Si O Si O O O Si Si O Si O Si O O Si O O O Si Si O O O Si Si O Si O Si O Si O Si O Si O O Si O Si O O O O Si O O O O O O O O O O Si O Si O Si O O O O O Si O Hf Hf O Hf O O O O O O Hf O Hf Hf O Hf O Hf O O O O O Hf Hf Hf O O Hf O Hf O O O O Hf Hf O O O Hf O O O Hf O O Hf O O O Hf O O O O O O Hf O Hf O O O Hf O O Hf O O Hf O O B B O O O Li O O B O B O Li B B O O", "tags": "111010011010001111101001000000111001010101100100101101010011110010001110222112122122121111221112111212121121212122121122212221212111212212121221111111111111111111", "positions_angstrom": [[2.548, 5.902, 9.866], [5.146, 2.607, 10.263], [4.355, 0.204, 9.613], [3.048, 6.274, 8.372], [5.07, 6.591, 13.971], [3.704, 4.766, 5.907], [3.866, 1.414, 7.418], [4.817, 1.112, 10.896], [8.296, 6.668, 11.097], [5.513, 8.206, 5.293], [4.09, 9.178, 13.584], [8.765, 9.824, 6.225], [5.03, 0.634, 8.234], [2.208, 0.648, 5.469], [0.322, 5.173, 13.468], [5.945, 0.197, 11.555], [5.676, 7.353, 8.942], [8.19, 9.616, 11.152], [8.512, 1.445, 9.727], [8.962, 6.721, 6.416], [3.616, 7.181, 11.886], [8.94, 5.704, 7.696], [10.147, 10.12, 5.381], [2.828, 5.838, 11.49], [7.987, 1.631, 8.212], [7.657, 6.452, 5.446], [0.04, 3.918, 8.853], [5.44, 9.821, 7.343], [5.764, 9.775, 5.736], [8.961, 4.293, 8.493], [0.092, 7.435, 10.405], [6.605, 9.237, 11.167], [1.062, 1.648, 8.489], [3.611, 1.467, 5.817], [2.461, 5.691, 5.304], [4.675, 7.808, 12.991], [8.666, 0.412, 7.415], [10.41, 2.505, 12.408], [1.766, 6.825, 7.551], [0.617, 0.174, 8.715], [6.324, 6.992, 7.49], [8.057, 4.405, 9.808], [3.728, 3.156, 10.899], [6.371, 1.542, 8.285], [6.106, 6.777, 5.884], [9.306, 1.287, 12.196], [8.414, 3.063, 7.563], [5.112, 5.533, 5.481], [3.489, 1.672, 11.684], [1.471, 6.856, 5.942], [6.291, 8.682, 9.651], [10.41, 10.262, 10.042], [4.819, 0.511, 5.141], [1.044, 2.098, 13.418], [8.879, 8.308, 6.821], [6.016, 6.092, 9.936], [3.632, 4.993, 7.528], [3.628, 3.132, 5.495], [1.586, 5.366, 12.403], [0.569, 2.453, 10.928], [9.077, 0.421, 10.864], [6.084, 8.148, 12.19], [1.202, 9.896, 5.887], [1.726, 8.403, 5.408], [7.258, 5.446, 10.768], [1.096, 9.805, 7.492], [4.09, 7.516, 8.571], [7.354, 10.024, 5.408], [7.108, 3.344, 14.247], [2.644, 3.281, 9.677], [1.096, 2.943, 9.533], [10.402, 6.494, 5.675], [3.962, 9.663, 22.254], [9.219, 9.658, 22.267], [5.109, 0.91, 22.688], [2.943, 9.644, 18.496], [1.586, 4.343, 18.954], [0.183, 2.658, 20.87], [6.901, 4.713, 12.138], [5.435, 6.162, 20.87], [5.105, 4.412, 22.684], [1.728, 6.184, 17.045], [3.958, 6.159, 22.254], [7.965, 2.658, 20.684], [5.393, 0.875, 17.079], [1.3, 0.91, 21.152], [3.985, 7.957, 18.555], [0.261, 7.63, 17.358], [0.121, 0.978, 15.282], [7.932, 6.326, 18.492], [0.186, 9.66, 20.871], [7.96, 6.161, 20.683], [1.539, 0.918, 18.955], [1.364, 9.489, 16.969], [4.2, 4.633, 18.658], [1.295, 7.908, 21.148], [5.645, 4.349, 17.245], [3.04, 2.674, 18.546], [9.099, 8.162, 18.245], [2.669, 0.914, 22.627], [0.363, 1.071, 17.27], [-0.138, 7.904, 22.682], [3.002, 6.294, 18.626], [5.105, 7.91, 22.685], [4.546, 5.196, 15.815], [1.472, 7.89, 19.056], [7.923, 0.91, 22.645], [2.736, 9.114, 15.19], [3.96, 2.659, 22.256], [6.717, 0.979, 19.014], [2.708, 6.156, 20.665], [1.706, 2.624, 16.994], [1.296, 4.408, 21.149], [2.714, 9.671, 20.667], [3.9, 10.055, 16.629], [5.44, 9.663, 20.875], [8.08, 2.47, 18.567], [7.064, 4.342, 19.006], [2.665, 4.411, 22.623], [9.217, 2.655, 22.266], [0.18, 6.157, 20.866], [9.96, 7.722, 15.55], [7.92, 7.91, 22.64], [6.55, 4.41, 21.166], [-0.138, 4.407, 22.684], [5.61, 2.757, 12.86], [2.712, 2.658, 20.666], [4.092, 0.844, 18.766], [2.666, 7.912, 22.617], [9.196, 0.649, 18.297], [7.733, 9.617, 18.504], [9.766, 5.736, 17.777], [9.214, 6.156, 22.265], [6.813, 10.0, 16.858], [7.919, 4.409, 22.64], [7.969, 9.668, 20.684], [0.651, 4.426, 17.033], [-0.134, 0.907, 22.687], [3.617, 7.388, 15.629], [6.554, 0.911, 21.169], [5.546, 1.39, 14.885], [5.439, 2.66, 20.876], [6.55, 7.911, 21.166], [9.881, 4.005, 12.698], [1.24, 8.269, 14.117], [1.176, 1.168, 14.448], [6.038, 2.343, 14.165], [0.569, 4.657, 14.965], [10.1, 6.62, 13.451], [6.753, 7.908, 19.088], [8.358, 3.118, 15.733], [4.398, 2.688, 17.055], [9.655, 2.961, 17.314], [6.586, 3.733, 12.997], [6.946, 2.669, 16.947], [4.412, 6.384, 15.194], [2.358, 0.536, 14.518], [4.045, 0.719, 13.773], [0.101, 7.588, 14.374], [9.516, 7.058, 10.832], [6.926, 5.869, 16.931], [3.843, 4.543, 11.647]]}, "run_times": ["melt and quench of 2 cells with the learned potential PET-MAD, 64 runs (162 atoms): 2,270 to 5,914 s each on 4 vCPUs (AMD EPYC, Intel Xeon).", "r²SCAN relaxation, 128 runs (162 atoms): 100 to 643 s each on 16 vCPUs (AMD EPYC, Intel Xeon).", "HSE06 single point, 4 runs (162 atoms): 391 to 588 s each on 16 vCPUs (AMD EPYC)."]}